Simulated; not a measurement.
{"formula": "MgAs4", "space_group": "P4_12_12", "property": "point defect", "of": {"defect": "interstitial H"}, "method": {"name": "r²SCAN supercell at one k-point, searched from several starting structures in PBEsol, corrected for its size, and set against HSE06's band edges", "program": "VASP 6.6.1, with our DFT code for the band edges and the permittivity, and pydefect 0.10.1 for the correction", "known_error": "Hydrogen's levels were 0.07 eV from measured ones on average in eight semiconductors; formation energies were 0.5 eV off for Schottky and Frenkel pairs, nearly all in halides, and a like calculation of neutral oxygen vacancies was 0.8 eV off."}, "notes": ["Charges from +1 to −1 were calculated, in a supercell of 80 atoms whose images lie 10.9 Å apart. There, at one mean-value k-point, away from Γ, VASP relaxed 13 defect structures with PBEsol, and then, with r²SCAN, the best at each charge that the defect held. A relaxation stops, often at its first step in the second functional, once it is predicted to gain under 4 meV more in the first or 8 meV in the second, and that gain is counted. One that runs out of steps may have up to 50 meV left. The size correction (after Kumagai and Oba) uses a static permittivity of 12.5 to 15.4 by axis.", "H₂ is taken as no richer than at 1000 K and 1 bar, and all else is at 0 K.", "Only its likeliest places were calculated, so a lower one may have been missed. Only the nearest neighbours are listed, so longer bonds may be left out.", "The remaining notes are on the crystal's structure and ground state.", "The gap in r²SCAN is typically 20 to 30% too narrow, by our tests."], "structure": {"cell": {"a": 5.435, "c": 15.895}, "sites": [["Mg", "4a", 0.1974, 0.1974, 0], ["As", "8b", 0.0205, 0.9007, 0.1251], ["As", "8b", 0.0692, 0.676, 0.7975]], "relaxed_in": "r²SCAN", "starting_structure": "a measured one from the Crystallography Open Database"}, "values": {"host_band_gap_eV": 1.47, "stable_charges": [1, -1], "transition_levels": [{"charges": "+1/-1", "above_valence_band_eV": 1.08, "below_conduction_band_eV": 0.39}], "formation_energy_with_fermi_level_at_valence_band_top_eV": {"+1": 0.82, "0": 2.18, "-1": 2.98}, "formation_energy_with_fermi_level_in_mid_gap_eV": 1.55, "growth_for_these_energies": {"favours_the_defect": "most", "chemical_potentials_from_elements_at_0_K_eV": {"H": -0.71}, "in_equilibrium_with": ["H₂ gas at 1000 K and 1 bar"]}, "capture_of_a_carrier": {"charge_before": -1, "captures": "hole", "zero_phonon_line_eV": 0.81, "relaxation_energy_eV": 0.33, "mean_phonon_energy_meV": 48, "huang_rhys_factor": 6.8, "classical_barrier_to_nonradiative_capture_eV": 0.18, "emission_peak_if_radiative_eV": 0.48, "emission_width_at_300_K_eV": 0.35}}, "ground_state": {"method": "r²SCAN", "program": "our DFT code", "energy_above_hull_meV_per_atom": 0, "magnetic_order": "none"}, "notes_on_the_results": {"notes": ["Aligned by the mean electrostatic potential, HSE06's valence-band top lies 0.19 eV below r²SCAN's, and its conduction-band bottom 0.14 eV above r²SCAN's, whose gap is 1.14 eV with the supercell's settings. Unless it is said below, a deep level stays put while those edges move, so its depth changes by that edge's shift.", "The level (+1/−1) takes more than one electron at once (negative U), and there the charge 0 lies 0.28 eV higher.", "At a charge of +1, it has 1 As at 1.54 Å. At a charge of −1, it has 1 As at 1.83 Å.", "At a charge of −1 the defect can capture a hole from the valence-band top, which frees 0.81 eV. The atoms then move, by 3.2 amu^½ Å in mass-weighted distance, and give 0.33 eV to phonons, so the emission peaks at 0.48 eV. Of that relaxation, 0.03 eV is the correction for the cell's size, mostly for the ions' polarisation beyond it. The motion and its forces are only those within the cell. By the forces that set off that motion, the phonons' mean energy is 48 meV, and so the Huang–Rhys factor is 6.8. That makes the band 0.30 eV wide at half its height in the cold, and 0.35 eV at 300 K. The two states' parabolas cross 0.18 eV up, which is the classical barrier to capture without light. Any error in HSE06's gap passes into these energies. This capture is at the level (0/−1), 0.81 eV above the valence-band top and 0.67 eV below the conduction-band bottom. That isn't among the levels above, since the state at a charge of 0 misses being stable by 0.28 eV where it comes nearest. In that state, with one unpaired electron and 36% of the atoms' spin on one As, it has 1 As at 1.64 Å. Stiff modes rule the phonons' mean energy, so the Huang–Rhys factor is a lower bound. In our tests in GaN, this method's emission peaks were 0.15 to 0.9 eV too low."]}, "run_times": {"this_property": ["Our DFT code, r²SCAN single point (20 atoms, 18 k-points): 17 s on 4 vCPUs (Intel Xeon).", "Our DFT code, HSE06 single point with band energies (20 atoms, 36 k-points, bands at 3 k-points): 4.5 min on 16 vCPUs (Intel Xeon).", "Our DFT code, r²SCAN single point with band energies (20 atoms, 36 k-points, bands at 4 k-points): 36 s on 4 vCPUs (Intel Xeon).", "Our DFT code, r²SCAN DFPT Γ-point phonons, permittivity and Born charges with their ground state (20 atoms, 50 k-points, further k-points of its own for the field's response): 3.2 min on 16 vCPUs (AMD EPYC).", "pydefect, finite-size charge corrections, 14 runs: 2 to 3 s each on 4 vCPUs (AMD EPYC), summing to 34 s.", "Its runs, timed or not, include those on the perfect crystal, and any on an element, but not those behind its hull of competing phases."]}}